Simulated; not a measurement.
{"material": "amorphous Sb₄₀P₉Se₅₁", "nominal_atomic_percent": {"P": 9.0, "Sb": 40.0, "Se": 51.0}, "how_its_cells_were_made": "A learned potential (a NEP) cooled 6 melts of about 100 atoms (starting temperature 1200 K) at 0.7 K/ps, under 0.3 GPa, and another, PET-MAD, annealed them. VASP, in r²SCAN+rVV10 without spin, then relaxed each glass's atoms and volume at 0 K. The melts were cooled under a load, which was chosen to bring six trial glasses near their measured densities. So fast a quench leaves more disorder than a real glass has, and the composition may really crystallise or unmix.", "cell": "Number 6 of 6. One cell's values scatter about the glass's.", "atoms_in_the_cell": {"P": 9, "Sb": 41, "Se": 52}, "structure": {"method": "A learned potential's quench, last relaxed in r²SCAN+rVV10 by our DFT code.", "cubic_cell_side_angstrom": 14.484, "positions_angstrom": {"P": [[9.12, 2.92, 4.38], [7.33, 3.77, 5.47], [12.01, 12.86, 8.93], [12.61, 10.93, 9.9], [11.61, 13.76, 10.93], [8.13, 4.58, 7.41], [7.14, 6.59, 7.37], [8.87, 0.81, 5.11], [11.51, 11.65, 11.74]], "Sb": [[12.09, 9.19, 3.33], [8.85, 12.35, 14.45], [12.93, 13.47, 4.87], [2.62, 8.9, 11.86], [1.61, 0.29, 12.93], [8.05, 6.81, 4.0], [1.02, 7.98, 14.06], [1.49, 10.63, 0.81], [13.89, 14.16, 7.66], [1.67, 3.51, 10.5], [5.13, 4.93, 2.08], [9.69, 3.95, 0.22], [6.35, 10.08, 3.58], [9.75, 12.93, 7.72], [13.4, 1.64, 2.46], [6.72, 1.44, 6.37], [4.11, 13.29, 4.34], [9.74, 2.22, 9.91], [2.0, 2.46, 4.57], [4.01, 0.06, 8.41], [6.86, 10.46, 7.77], [7.7, 14.32, 2.98], [10.11, 7.96, 7.66], [5.6, 2.13, 13.94], [11.69, 8.14, 14.1], [13.68, 3.76, 7.22], [5.45, 13.71, 11.55], [13.8, 11.67, 13.0], [11.86, 2.32, 12.0], [13.71, 10.24, 6.78], [5.41, 10.26, 14.04], [5.03, 10.06, 9.77], [9.72, 5.59, 10.81], [0.38, 7.23, 8.96], [11.85, 5.41, 3.58], [5.82, 4.7, 10.69], [4.58, 6.24, 7.41], [2.57, 9.3, 4.66], [1.99, 6.35, 4.19], [1.34, 2.61, 0.13], [9.49, 9.08, 12.44]], "Se": [[4.88, 1.29, 4.47], [6.41, 7.31, 2.07], [12.06, 3.96, 1.44], [4.19, 1.87, 11.76], [14.23, 10.53, 4.18], [5.03, 9.03, 5.59], [11.18, 7.64, 10.04], [13.66, 14.1, 13.89], [7.78, 3.14, 11.55], [8.59, 9.3, 4.63], [8.1, 2.96, 2.32], [11.84, 1.32, 4.51], [2.5, 6.69, 10.36], [7.17, 6.87, 9.63], [11.55, 4.88, 12.6], [3.47, 9.57, 2.15], [12.01, 1.42, 7.95], [1.14, 0.24, 3.6], [13.56, 8.48, 12.35], [12.12, 10.36, 0.95], [9.38, 14.22, 10.73], [13.62, 7.18, 2.71], [1.18, 2.06, 7.07], [10.0, 6.77, 2.3], [0.21, 11.77, 10.45], [4.24, 5.25, 5.06], [13.71, 4.41, 9.77], [6.5, 11.04, 11.66], [6.63, 12.52, 4.84], [5.05, 3.81, 8.39], [2.81, 5.95, 1.68], [8.4, 9.76, 0.3], [3.13, 11.58, 13.45], [1.56, 9.31, 7.59], [1.53, 4.51, 12.91], [6.44, 13.06, 0.4], [5.84, 4.7, 14.07], [8.41, 6.72, 12.78], [14.47, 3.78, 3.54], [9.15, 10.79, 9.06], [10.96, 11.83, 5.68], [1.14, 5.73, 7.02], [3.66, 1.99, 1.22], [4.77, 7.94, 12.89], [10.24, 1.53, 13.93], [12.49, 7.95, 6.45], [3.31, 12.68, 6.72], [6.48, 14.13, 9.19], [0.56, 1.18, 10.75], [10.23, 5.39, 6.82], [9.75, 12.89, 2.36], [3.33, 12.87, 10.29]]}}, "density": {"method": "The volume that VASP's r²SCAN+rVV10 gave after the learned potential's quench.", "known_error": "It was about 4% under the measured density in 32 chalcogenide glasses and films.", "g_per_cm3": 5.13}, "thermal_conductivity": {"method": "Calculated by the harmonic theory of Allen and Feldman, in r²SCAN+rVV10 without spin, by our plane-wave PAW DFT code. That relaxed the cell's atoms again at its volume, to 0.003 eV/Å, and found its force constants by perturbation theory, at 300 eV and Γ. They were interpolated to 4×4×4 wavevectors, with the long-ranged forces of the Born charges. A mode's diffusivity sums its couplings to the others by the heat flux, and we gave that sum's delta function a Gaussian's standard deviation of 0.33 meV, which is four spacings of the lower half of the modes. The modes have Bose–Einstein statistics, and the structure is frozen at every temperature. Anharmonicity, the long free paths of sound waves, any electrons' heat and a film's interfaces are left out.", "known_error": "It usually reads low, and it failed its check on changes. For about 35 chalcogenide glasses and films at room temperature, it gave a median of about 0.75 of the measured value, and 0.6 to 1.15 for eight in ten. Most bulk selenides read about 0.7, as did Ge₂Sb₂Te₅, the best-measured film, while one laboratory's films and two Te-rich glasses mostly read high. It followed the changes among bulk Ge–Ga–Se glasses, but among like tellurides it did worse than assuming none. Other temperatures are unchecked, and many such glasses soften or crystallise below 600 K.", "at_300_k_w_per_m_k": 0.181, "along_x_y_and_z_at_300_k_w_per_m_k": [0.18, 0.177, 0.185], "by_temperature_w_per_m_k": {"100 K": 0.163, "150 K": 0.173, "200 K": 0.178, "250 K": 0.18, "300 K": 0.181, "400 K": 0.182, "500 K": 0.183, "600 K": 0.183}}, "dielectric_response": {"method": "Perturbation theory in r²SCAN+rVV10 by our DFT code, on one shifted k-point, with the ions' part from the harmonic modes at Γ. One soft mode can dominate that part in a cell.", "known_error": "These weren't checked against measurements, and defect levels in a quenched cell's gap can inflate them. In 99 chalcogenide cells the electronic constant was a median 6% above that of a method in VASP, and the static one 9%. In this cell, the program warned that the k-points may be too few for this response.", "electronic_dielectric_constant": 11.8, "static_dielectric_constant": 33.7, "mean_born_charges_e": {"P": -0.2, "Sb": 2.76, "Se": -2.14}}, "run_times": ["r²SCAN+rVV10 relaxation, perturbation theory with a field and Allen–Feldman sums in our DFT code (102 atoms): 1,256 s on 16 vCPUs (AMD EPYC)."]}